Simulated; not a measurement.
{"formula": "Zr6IrCu5", "space_group": "Cmmm", "property": "Bader charges", "method": {"name": "r²SCAN, with Bader's analysis of the density", "program": "our DFT code", "known_error": "In our tests on over 100 crystals, our DFT code's and VASP's mean charges of an element differed by 0.01 e in the median, and by about 0.3 e at most, in perchlorates, where our DFT code's match a calculation with all the electrons."}, "notes": ["Sites are numbered by element in the order of the structure's list, and are given only where an element's atoms differ by 0.05 e or more.", "A Bader charge is not an oxidation state: in a salt it's usually smaller, and in an alloy it also counts how the atoms share the space.", "Our own script averages the atoms' charges, and gives any maximum of the density on a bond between two like atoms of a non-metal or metalloid to those atoms.", "Electrons between the atoms, as in an electride, count as an atom's unless the density has a maximum there.", "The values leave out spin–orbit coupling."], "caution": "The crystal's structure or ground state is in some doubt; see the notes after the results.", "values": {"mean_charges_e": {"Zr": 1.36, "Ir": -2.32, "Cu": -1.17}, "charges_of_unlike_sites_e": {"Zr1": 1.4, "Zr2": 1.34, "Cu1": -1.11, "Cu2": -1.07, "Cu3": -1.3}, "mean_basin_volumes_Å3": {"Zr": 15.1, "Ir": 26.2, "Cu": 18.4}}, "structure": {"cell": {"a": 4.594, "b": 13.779, "c": 6.591}, "sites": [["Zr", "4k", 0, 0, 0.249], ["Zr", "8n", 0, 0.334, 0.2511], ["Ir", "2b", 0.5, 0, 0], ["Cu", "2c", 0.5, 0, 0.5], ["Cu", "4i", 0, 0.1727, 0], ["Cu", "4j", 0, 0.1637, 0.5]], "relaxed_in": "r²SCAN", "starting_structure": "a calculated one from the Alexandria database"}, "ground_state": {"method": "r²SCAN", "program": "our DFT code", "energy_above_hull_meV_per_atom": 54, "magnetic_order": "ferrimagnetic", "kind_of_order_is_decided_in_this_method": false}, "notes_on_the_results": {"notes": ["The remaining notes are on the crystal's structure and ground state.", "The magnetic order is undecided, since the lowest states are too close to rank with confidence. DFT often gives a metal weak moments that the real one lacks, so this one's may not be real."]}, "run_times": {"this_property": ["Our DFT code, r²SCAN single point with Bader charges (12 atoms, 432 k-points, spin-polarised): 48 s on 16 vCPUs (AMD EPYC)."]}}